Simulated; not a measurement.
{"formula": "La5Ru2", "space_group": "C2/c", "property": "vacancy", "of": {"defect": "Ru vacancy", "charge": 0}, "method": {"name": "r²SCAN supercell, relaxed in a fixed cell", "program": "dft", "known_error": "In 25 pure metals the vacancy's energy was 0.3 eV from the measured one on average and up to 1.1 eV off; no alloy or metallic compound was checked, and of magnetic compounds only two oxides, whose O vacancies were 0.3 and 0.9 eV too high."}, "notes": ["It is in a supercell of 56 atoms that repeats every 10.0 Å.", "In the compound the chemical potential of Ru is at most its element's, and wherever it is lower, the vacancy costs less by as much."], "caution": "Some of these results are doubtful; see the notes after them.", "values": {"formation_energy_with_its_atom_put_in_its_element_eV": 1.27, "the_same_with_no_atom_moved_eV": 1.46, "element_as": "hcp Ru (space group P6_3/mmc)", "change_of_net_moment_muB": null}, "structure": {"cell": {"a": 16.896, "b": 6.849, "c": 7.305, "beta": 93.37}, "sites": [["La", "4e", 0, 0.073, 0.25], ["La", "8f", 0.0929, 0.3856, 0.8955], ["La", "8f", 0.2145, 0.0709, 0.3309], ["Ru", "8f", 0.1103, 0.2241, 0.5855]], "relaxed_in": "r²SCAN", "starting_structure": "a calculated one from the Materials Project"}, "ground_state": {"method": "r²SCAN", "program": "dft", "energy_above_hull_meV_per_atom": 6, "magnetic_order": "none"}, "notes_on_the_results": {"notes": ["Relaxing moves the nearest atoms: 4 La by between 0.14 Å inwards and 0.14 Å outwards.", "A learned potential (PET-OMat) gave DFT its first guess, and found no other low minimum by pushing the atoms around this vacancy.", "It came out with a moment of 0.9 μB, which isn't settled, since r²SCAN gives false moments to some non-magnetic metals."]}, "run_times": {"this_property": ["The learned potential PET-OMat, relaxations of a supercell with a vacancy (55 atoms, 1 defect position): 22 s on 16 vCPUs (Intel Xeon).", "r²SCAN relaxation in a fixed cell, 3 runs (12 k-points): from 1.9 min (56 atoms, 5 steps) to 13 min (55 atoms, spin-polarised, 6 steps) on 16 vCPUs (AMD EPYC), summing to 18 min.", "r²SCAN single point, 4 runs: from 76 s (14 atoms, 384 k-points) to 8.8 min (55 atoms, 12 k-points, spin-polarised) on 16 vCPUs (AMD EPYC), summing to 25 min.", "r²SCAN single point (14 atoms, 48 k-points): 49 s on 4 vCPUs (AMD EPYC).", "r²SCAN single point (55 atoms, 96 k-points, spin-polarised): 23 min on 32 vCPUs (AMD EPYC).", "Together these used 24 vCPU-hours.", "Its runs, timed or not, include those on the perfect crystal, but not any shared ones behind its element's energy."]}}